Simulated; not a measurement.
{"formula": "La2Ag2O2TeSe", "space_group": "P4mm", "property": "point defect", "of": {"defect": "Zr on La's site", "site": ["La", "1b", 0.5, 0.5, 0.5995]}, "method": {"name": "DD-RSH-CAM supercell at one k-point, with the atoms held where r²SCAN left them after a search in PBEsol, and corrected for its size", "program": "VASP 6.6.1, with our DFT code for the band gap and the permittivities, and pydefect 0.10.1 for the correction", "known_error": "Seventeen donors' levels were 0.19 eV from measured ones on average, but the six deeper than 0.1 eV were 0.4 off and the worst 1.7."}, "notes": ["Where Zr has a partly filled d or f shell, its levels are less sure, since its structures and spins come from semilocal functionals, and a hybrid too can misplace such a shell.", "Each charge's spin was chosen at a k-point that splits degenerate levels, and in PBEsol unless another came close there, so a higher one may be the true one. Only the nearest neighbours are listed, so longer bonds may be left out.", "The remaining notes are on the crystal's structure and ground state.", "r²SCAN puts Cu's and Ag's filled d levels too high, so such a compound's gap is typically 0.6 to 1.1 eV too narrow, and can close.", "With spin–orbit coupling a gap in r²SCAN is usually too narrow, so it needn't be nearer the real one than the gap without."], "caution": "Some of these results are doubtful; see the notes after them.", "values": {"host_band_gap_eV": 2.36, "stable_charges": [1, 0, -1], "transition_levels": [{"charges": "+1/0", "above_valence_band_eV": 1.97, "below_conduction_band_eV": 0.4}, {"charges": "0/-1", "above_valence_band_eV": 2.35, "below_conduction_band_eV": 0.02}]}, "structure": {"cell": {"a": 4.183, "c": 9.701}, "sites": [["Ag", "2c", 0.5, 0, 0], ["La", "1a", 0, 0, 0.3555], ["La", "1b", 0.5, 0.5, 0.5995], ["O", "2c", 0.5, 0, 0.4788], ["Te", "1a", 0, 0, 0.7943], ["Se", "1b", 0.5, 0.5, 0.1888]], "relaxed_in": "r²SCAN", "starting_structure": "a calculated one from the Open Quantum Materials Database"}, "ground_state": {"method": "r²SCAN", "program": "our DFT code", "energy_above_hull_meV_per_atom": 3, "magnetic_order": "none"}, "notes_on_the_results": {"notes": ["Charges from +1 to −1 were calculated, in a supercell of 64 atoms whose images lie 11.8 Å apart. There, at one mean-value k-point, away from Γ, VASP relaxed ten defect structures with PBEsol, and then, with r²SCAN, the best at each charge that the defect held. A relaxation stops, often at its first step in the second functional, once it is predicted to gain under 4 meV more in the first or 8 meV in the second, and that gain is counted. One that runs out of steps may have up to 50 meV left. The size correction (after Kumagai and Oba) uses a static permittivity of 17 to 23 by axis. Of two sites it is on the one that is lowest at a charge of +1, by 0.28 eV in PBEsol. Its other charges were started only there, and on another site its levels may differ.", "VASP then ran DD-RSH-CAM on three of the defect's structures and on the perfect cell, with the atoms held. Those are the states that were stable in r²SCAN or might become so, with any other spin that lay lowest in PBEsol but that neither of the two could hold, and the hybrid hasn't tested any other charge. The valence-band top is the perfect cell's highest level, moved by r²SCAN's step from its k-point to the true top, and the gap of 2.4 eV is DD-RSH-CAM's by our DFT code. These values leave out spin–orbit coupling, which narrows the ground state's gap by 0.19 eV. DD-RSH-CAM's share of exact exchange falls from 100% at short range to 14% at long range, which is the inverse of the crystal's electronic permittivity, and is half way between at 0.4 Å.", "As the Fermi level rises through the gap, the defect's charge goes from +1 to 0, then −1. (+1/0) lies 1.97 eV above the valence-band top and 0.40 eV below the conduction-band bottom. (0/−1) lies 2.35 eV above the valence-band top and 0.02 eV below the conduction-band bottom.", "Counting from the valence-band top, the study from r²SCAN's energies, in HSE06's gap of 2.0 eV, has (+1/0) at 1.77 eV. That puts (+1/0) 0.28 eV below HSE06's conduction-band bottom.", "At a charge of +1, it has 4 O at 2.08 Å, where La had 4 O at 2.40 Å, and lies 0.4 Å off the site. At a charge of 0, with one unpaired electron and 73% of the atoms' spin on one Zr, it has 4 O at 2.10 Å, where La had 4 O at 2.40 Å, and lies 0.5 Å off the site. At a charge of −1, it has 4 O at 2.09 Å and 1 Se at 2.85 Å, where La had 4 O at 2.40 Å, and lies 0.6 Å off the site.", "At a charge of +1, DD-RSH-CAM leaves a force of 0.9 eV/Å, net of any in the perfect cell, on an atom, so that state might gain up to some tenths of an eV by relaxing.", "The level (0/−1) lies so near the conduction-band bottom that the charge −1 may not be stable. In our tests on nine oxides of Zn, Cd or main-group metals, DD-RSH-CAM's gap was always wider than the measured one, by 0.7 eV on average. So this gap may be too wide, and levels may lie nearer one edge or both than is given."]}, "run_times": {"this_property": ["Our DFT code, r²SCAN DFPT permittivity and Born charges with their ground state (8 atoms, 100 k-points, further k-points of its own for the field's response): 84 s on 4 vCPUs (AMD EPYC).", "Our DFT code, RPA@r²SCAN dielectric matrix at one q-point with its ground state (8 atoms, 4 k-points, 708 empty bands, 150 eV screening cutoff): 8 s on 16 vCPUs (AMD EPYC).", "Our DFT code, DD-RSH-CAM single point (8 atoms, 64 k-points): 40 s on 16 vCPUs (AMD EPYC).", "Our DFT code, DD-RSH-CAM's screened stand-in single point with band energies (8 atoms, 64 k-points, bands at 1 k-point): 59 s on 16 vCPUs (AMD EPYC).", "Our DFT code, r²SCAN single point (8 atoms, 64 k-points): 11 s on 4 vCPUs (AMD EPYC).", "Our DFT code, HSE06 single point with band energies (8 atoms, 64 k-points, bands at 1 k-point): 46 s on 16 vCPUs (AMD EPYC).", "Our DFT code, r²SCAN single point with band energies (8 atoms, 147 k-points, bands at 4 k-points): 12 s on 4 vCPUs (AMD EPYC).", "Our DFT code, r²SCAN DFPT Γ-point phonons, permittivity and Born charges with their ground state (8 atoms, 100 k-points, further k-points of its own for the field's response): 39 s on 16 vCPUs (AMD EPYC).", "pydefect, finite-size charge corrections, 13 runs: 2 to 3 s each on 4 vCPUs, summing to 29 s.", "Its runs, timed or not, include those on the perfect crystal, and the semilocal search for the defect's structures."]}}